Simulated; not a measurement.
{"case": "Cl as an interstitial at the interface of SiO₂ on Si(001), model with a dimer", "method": "The results below are calculated by density functional theory, and not measured. Each follows the name of its functional. The learned potential PET-MAD relaxed 335 starting structures. From its lowest, the roomiest holes, forms found in other regions and displacements of the best, r²SCAN in our DFT code (PAW, 500 eV, Gaussian smearing of 0.1 eV) relaxed 39 to 0.02 eV/Å on a shifted 3×3 k-mesh, and gave the listed sites' values on 6×6. The slab has a dipole correction. Its two ends are held, at the distance that PET-MAD's relaxation or else the clean cell gave, unless r²SCAN's stress across it was over 0.3 GPa and so reset that. HSE06, also in our DFT code, ran on the whole cell at r²SCAN's structures. Its value is its difference from r²SCAN on 3×3, added to r²SCAN's. Taking that on 2×2 instead moves the energies and shifts that are given by up to 0.02 eV. For the lower density, only each region's lowest site, and any undistorted rival of a distorted one, were relaxed again by r²SCAN in a wider cell, with spin where they had it and values on 3×3. The meshes leave a change of under about 0.03 eV between the densities unresolved. A site has spin only where a moment is given, but HSE06 also allows it on the others that have no wide gap. Nothing has spin–orbit coupling.", "check_against_measurements": "This method failed its check against measurements: at Si/SiO₂, r²SCAN missed six segregation energies from silicon's interior by 0.46 eV (root mean square), binding all five donors and acceptors 0.4 to 0.5 eV too weakly, and HSE06 did no better. Four energies that involve the oxide's interior put the dopant 2.5 to 4.6 eV too high there, and five potential steps missed measured changes in the band offset, mostly at unknown densities of dopant, by 1.06 eV, against 0.64 eV for guessing no change. No measurement tested the offsets themselves, which site is lowest, or any interface but SiO₂ on Si and on SiC.", "numerical_checks": "In 13 cases at insulators, r²SCAN single points in VASP came within 0.06 eV of our DFT code's for one segregation energy each and any shift, and a finer k-mesh moved those by up to 0.03 eV. A longer search found one lower site for that energy, of N by 0.18 eV, and a form of Se in Si that only a dense sheet can take.", "limits": "This is one ordered interface at 0 K, with one dopant atom in each cell. It has no steps, dislocations, vacancies, clusters or second phases, which can dominate a real sample, and nothing tests whether so much of the dopant would dissolve.", "interface": "Calculated figures here are r²SCAN's, unless another method is named. The slab has 29 Å of Si(001), at r²SCAN's lattice constant (a = 5.444 Å), under 14 Å of SiO₂. The oxide is one small network of SiO₄ tetrahedra, of about 2.2 g/cm³ on average, which stands in for the glass but repeats with the cell. The middle of its widest cage is about 2.9 Å from the nearest atom. No bond dangles, and hydrogen closes both outer faces. The cell has four Si atoms that bond both to O and to the semiconductor, with which they are counted. They lie in one plane, and of them two have one O neighbour and two have two O neighbours. One O atom bridges two of them. Two of them form a dimer. It is from 288 networks that were annealed by switching bonds under a model of springs. Of the denser ones with this bonding, the learned potential PET-MAD picked and annealed four of low energy, and r²SCAN's energies chose among those. A real interface has many local structures, and this is only one. It was relaxed in r²SCAN with its top free, and its outer atoms at both ends are held from then on. Two dozen coolings of 3 ps with PET-MAD, which began at 700 to 1900 K, all returned to it.", "definitions": "The segregation energy is that of the cell with Cl on the lowest site found at the interface, less that with it on the lowest found in one side's interior, both as an interstitial. It is negative where the dopant prefers the interface, which reaches from about 3.9 Å under the boundary to 4.0 Å over it. The boundary is the height at which Si, below, meets SiO₂. The energies in sites count from that lowest site at the interface. Every cell is neutral and has one dopant, so in an interior too the dopants form a sheet. Its carriers can pass to the other side, 1 to 2 nm away, so that reference isn't a bulk crystal's at a set Fermi level. The shift, or potential step, is the rise that the dopant gives to the bands of SiO₂ against those of Si, from the electrostatic potential at each side's deep atoms. Cl was also tried in place of O or Si, with DFT only where the potential put that near the lowest. Sites that replace different atoms are compared at the chemical potentials that the crystals Si and SiO₂ set, which is the oxygen-poor limit, with silica or germania in the quartz form.", "warnings": ["Some of these results are doubtful; see the notes after them."], "dopant_density_in_1e14_per_cm2": 1.69, "segregation_energy_eV": {"from the interior of Si": {"r2SCAN": -2.91, "HSE06": -2.79}, "from the interior of SiO₂": {"r2SCAN": null, "HSE06": null}}, "potential_step_eV": {"r2SCAN": -0.18, "HSE06": -0.18}, "lowest_site_at_the_interface": {"relaxed_in": "r2SCAN", "place": "the interface", "sort": "as an interstitial", "height_over_the_boundary_A": 0.1, "neighbours": "1 Si at 2.07 Å", "largest_move_of_another_atom_A": 1.0, "moment_muB": {"r2SCAN": 1.0}}, "partition_energy_eV": {"inside SiO₂ less inside Si": {"r2SCAN": null, "HSE06": null}}, "at_a_lower_density_in_r2SCAN": {"dopant_density_in_1e14_per_cm2": 0.84, "segregation_energy_eV": {"from the interior of Si": -2.56, "from the interior of SiO₂": null}, "potential_step_eV": -0.09, "neighbours_at_the_interface": "1 Si at 2.06 Å"}, "over_all_sorts_of_site_in_r2SCAN": {"lowest_sort": {"at the interface": "in place of O", "inside Si": "as an interstitial"}, "segregation_energy_eV": {"from the interior of Si": -3.0}, "potential_step_eV": -0.31}, "sites": [{"relaxed_in": "r2SCAN", "place": "the interior of Si", "sort": "as an interstitial", "height_over_the_boundary_A": -14.2, "neighbours": "2 Si at 2.17 to 2.19 Å", "largest_move_of_another_atom_A": 0.8, "counts_as_the_interface": false, "energy_eV": {"r2SCAN": 2.94}}, {"relaxed_in": "r2SCAN", "place": "the interior of Si", "sort": "as an interstitial", "height_over_the_boundary_A": -12.8, "neighbours": "2 Si at 2.17 to 2.19 Å", "largest_move_of_another_atom_A": 0.8, "counts_as_the_interface": false, "energy_eV": {"r2SCAN": 2.91, "HSE06": 2.79}}, {"relaxed_in": "r2SCAN", "place": "the interface", "sort": "as an interstitial", "height_over_the_boundary_A": -0.3, "neighbours": "1 Si at 2.09 Å", "largest_move_of_another_atom_A": 1.0, "moment_muB": {"r2SCAN": 1.0}, "counts_as_the_interface": true, "energy_eV": {"r2SCAN": 0.61}, "potential_step_eV": {"r2SCAN": -0.17}}, {"relaxed_in": "r2SCAN", "place": "the interface", "sort": "as an interstitial", "height_over_the_boundary_A": 0.0, "neighbours": "1 Si at 2.27 Å", "counts_as_the_interface": true, "energy_eV": {"r2SCAN": 0.6}, "potential_step_eV": {"r2SCAN": 0.71}}, {"relaxed_in": "r2SCAN", "place": "the interface", "sort": "as an interstitial", "height_over_the_boundary_A": 0.1, "neighbours": "1 Si at 2.07 Å", "largest_move_of_another_atom_A": 1.0, "moment_muB": {"r2SCAN": 1.0}, "counts_as_the_interface": true, "energy_eV": {"r2SCAN": 0.0, "HSE06": 0.0}, "potential_step_eV": {"r2SCAN": -0.18, "HSE06": -0.18}}, {"relaxed_in": "r2SCAN", "place": "the interface", "sort": "as an interstitial", "height_over_the_boundary_A": 0.1, "neighbours": "1 Si at 2.18 Å", "counts_as_the_interface": true, "energy_eV": {"r2SCAN": 0.69}, "potential_step_eV": {"r2SCAN": 0.54}}, {"relaxed_in": "r2SCAN", "place": "the interface", "sort": "in place of O", "height_over_the_boundary_A": 1.2, "neighbours": "1 Si at 2.04 Å", "replaces_atom": 141, "moved_off_that_site_A": 1.2, "largest_move_of_another_atom_A": 0.7, "moment_muB": {"r2SCAN": 1.0}, "counts_as_the_interface": true, "energy_eV": {"r2SCAN": -0.05}, "potential_step_eV": {"r2SCAN": -0.44}}, {"relaxed_in": "r2SCAN", "place": "the interface", "sort": "in place of O", "height_over_the_boundary_A": 1.5, "neighbours": "1 Si at 2.03 Å", "replaces_atom": 142, "moved_off_that_site_A": 1.4, "largest_move_of_another_atom_A": 0.9, "moment_muB": {"r2SCAN": 1.0}, "counts_as_the_interface": true, "energy_eV": {"r2SCAN": -0.09, "HSE06": -0.15}, "potential_step_eV": {"r2SCAN": -0.31, "HSE06": -0.32}}, {"relaxed_in": "r2SCAN", "place": "the interior of SiO₂", "sort": "as an interstitial", "height_over_the_boundary_A": 7.9, "neighbours": "1 O at 2.58 Å and 2 Si at 3.31 to 3.39 Å", "moment_muB": {"r2SCAN": 0.8}, "counts_as_the_interface": false, "energy_eV": {"r2SCAN": 1.61}, "raises_the_upper_ends_levels_against_the_lowers_by_eV": {"r2SCAN": 1.1}}, {"relaxed_in": "r2SCAN", "place": "the interior of SiO₂", "sort": "in place of O", "height_over_the_boundary_A": 9.6, "neighbours": "1 Si at 2.03 Å", "replaces_atom": 152, "moved_off_that_site_A": 1.5, "moment_muB": {"r2SCAN": 1.0}, "counts_as_the_interface": false, "energy_eV": {"r2SCAN": 1.16}, "raises_the_upper_ends_levels_against_the_lowers_by_eV": {"r2SCAN": 0.18}}], "change_in_an_electrons_potential_energy": {"about": "In r²SCAN, with the dopant on that lowest site: the median over the other atoms in slices of 4 Å, against the deep atoms of Si.", "height_over_the_boundary_A": [-29, -26, -22, -18, -14, -10, -6, -2, 2, 6, 10, 13], "eV": [0.0, 0.0, 0.0, 0.0, 0.0, 0.0, -0.03, -0.16, -0.13, -0.2, -0.18, -0.19]}, "why_null": ["For r²SCAN's segregation energy from SiO₂, HSE06's segregation energy from SiO₂, r²SCAN's partition energy, HSE06's partition energy and the lower density's energy from SiO₂: inside SiO₂ the dopant trades charge with Si, so that its energy there is largely that of charging the slab, and depends on its depth."], "structures": {"about": "Cartesian positions in Å, both relaxed in r²SCAN. The doped one has the lowest site at the interface, and began from PET-MAD's relaxed structure. Atoms count from 1.", "cell": [[7.6995, 0.0, 0.0], [0.0, 7.6995, 0.0], [0.0, 0.0, 58.105]], "boundary_z": 36.54, "held_atoms": [81, 82, 83, 84, 85, 86, 87, 88, 89, 90, 91, 92, 93, 94, 95, 96, 98, 99, 109, 112, 116, 117, 118, 119, 120, 128, 148, 150, 154, 157], "clean": ["Si 3.830 1.263 35.809", "Si 3.922 6.500 35.862", "Si 7.615 1.590 35.903", "Si 0.097 6.150 36.073", "Si 5.727 1.867 34.569", "Si 5.851 5.806 34.713", "Si 1.895 1.874 34.628", "Si 1.983 5.842 34.683", "Si 5.769 3.874 33.346", "Si 5.833 7.651 33.209", "Si 1.900 7.689 33.209", "Si 1.948 3.868 33.367", "Si 3.854 3.864 31.965", "Si 3.865 7.675 31.903", "Si 0.016 7.686 31.830", "Si 0.014 3.861 31.989", "Si 3.871 1.935 30.589", "Si 3.849 5.754 30.554", "Si 0.018 1.961 30.566", "Si 0.008 5.734 30.543", "Si 5.786 1.942 29.212", "Si 5.777 5.752 29.196", "Si 1.948 1.938 29.214", "Si 1.933 5.751 29.187", "Si 5.779 3.843 27.824", "Si 5.786 0.001 27.861", "Si 1.934 0.001 27.857", "Si 1.942 3.838 27.823", "Si 3.860 3.843 26.462", "Si 3.860 0.000 26.494", "Si 0.009 0.000 26.492", "Si 0.010 3.842 26.474", "Si 3.859 1.914 25.115", "Si 3.860 5.779 25.120", "Si 0.007 1.916 25.118", "Si 0.010 5.775 25.125", "Si 5.783 1.917 23.755", "Si 5.785 5.775 23.761", "Si 1.932 1.917 23.757", "Si 1.933 5.776 23.761", "Si 5.782 3.848 22.401", "Si 5.784 7.695 22.393", "Si 1.931 7.696 22.394", "Si 1.932 3.848 22.402", "Si 3.857 3.848 21.040", "Si 3.857 7.696 21.035", "Si 0.007 7.696 21.033", "Si 0.007 3.848 21.040", "Si 3.856 1.923 19.677", "Si 3.856 5.771 19.675", "Si 0.006 1.924 19.676", "Si 0.006 5.770 19.675", "Si 5.780 1.924 18.315", "Si 5.780 5.772 18.315", "Si 1.931 1.924 18.315", "Si 1.931 5.772 18.314", "Si 5.779 3.848 16.953", "Si 5.779 7.698 16.955", "Si 1.930 7.698 16.955", "Si 1.930 3.848 16.953", "Si 3.854 3.848 15.593", "Si 3.854 7.698 15.594", "Si 0.004 7.698 15.594", "Si 0.004 3.848 15.593", "Si 3.853 1.923 14.232", "Si 3.853 5.774 14.233", "Si 0.003 1.923 14.233", "Si 0.003 5.774 14.233", "Si 5.778 1.924 12.872", "Si 5.778 5.774 12.872", "Si 1.928 1.924 12.872", "Si 1.928 5.774 12.872", "Si 5.777 3.849 11.512", "Si 5.777 7.699 11.512", "Si 1.927 7.699 11.512", "Si 1.927 3.849 11.512", "Si 3.851 3.850 10.153", "Si 3.851 7.699 10.153", "Si 0.002 7.699 10.153", "Si 0.002 3.850 10.153", "Si 3.850 1.925 8.796", "Si 3.850 5.775 8.796", "Si 0.000 1.925 8.796", "Si 0.000 5.775 8.796", "Si 5.775 1.925 7.435", "Si 5.775 5.775 7.435", "Si 1.925 1.925 7.435", "Si 1.925 5.775 7.435", "H 5.775 0.771 6.500", "H 5.775 3.079 6.500", "H 5.775 6.929 6.500", "H 5.775 4.621 6.500", "H 1.925 3.079 6.500", "H 1.925 0.771 6.500", "H 1.925 4.621 6.500", "H 1.925 6.929 6.500", "Si 1.109 3.950 45.165", "Si 5.437 2.076 50.558", "Si 6.949 4.697 50.034", "Si 6.083 6.039 40.873", "Si 1.454 1.525 43.105", "Si 0.910 3.079 47.998", "Si 0.794 5.236 39.064", "Si 4.507 4.910 42.997", "Si 0.337 2.248 38.774", "Si 6.511 1.343 41.305", "Si 6.026 1.675 47.496", "Si 2.618 6.668 44.415", "Si 4.145 6.074 49.707", "Si 3.233 1.539 38.738", "Si 3.758 6.263 38.941", "Si 2.687 3.305 50.398", "Si 4.495 6.831 46.813", "Si 5.667 4.126 45.659", "Si 3.756 2.657 41.415", "H 1.689 3.427 51.462", "H 5.934 0.977 51.385", "H 3.866 7.063 50.750", "H 0.195 5.395 50.906", "O 5.722 5.689 49.702", "O 1.626 0.108 43.859", "O 2.267 5.815 39.336", "O 0.057 1.557 42.300", "O 5.256 5.469 46.432", "O 1.645 3.619 46.664", "O 5.381 2.872 46.626", "O 0.824 3.659 39.358", "O 6.391 3.371 50.792", "O 7.639 1.843 47.582", "O 3.809 6.324 43.363", "O 2.680 1.639 42.053", "O 7.213 4.153 45.229", "O 4.766 4.022 44.323", "O 5.286 2.279 41.771", "O 5.909 5.144 42.211", "O 3.597 2.680 39.808", "O 7.659 0.040 36.420", "O 3.922 0.153 39.166", "O 1.478 2.738 44.167", "O 6.929 1.640 39.766", "O 3.807 1.986 37.297", "O 3.997 5.891 37.389", "O 3.793 6.695 48.260", "O 3.478 4.116 42.036", "O 7.508 5.894 40.150", "O 7.686 4.257 48.649", "O 0.274 5.459 37.543", "O 3.237 4.766 49.974", "O 4.905 5.593 39.848", "O 2.010 2.610 49.087", "O 5.631 0.280 46.811", "O 3.315 7.191 45.774", "O 7.456 2.463 37.278", "O 3.904 2.405 50.969", "O 5.945 7.550 41.372", "O 1.779 5.318 44.667", "O 5.423 1.689 48.990", "O 1.633 1.280 38.684"], "doped": ["Si 3.641 1.185 35.730", "Si 3.773 6.448 35.755", "Si 7.378 1.329 35.836", "Si 0.283 6.020 36.313", "Si 5.520 1.839 34.479", "Si 5.406 5.832 34.230", "Si 1.669 1.749 34.580", "Si 1.831 5.735 34.588", "Si 5.515 3.784 33.140", "Si 5.565 7.733 32.953", "Si 1.686 7.603 33.114", "Si 1.715 3.750 33.284", "Si 3.587 3.761 31.799", "Si 3.591 7.664 31.704", "Si -0.179 7.653 31.686", "Si -0.194 3.797 31.850", "Si 3.596 1.890 30.363", "Si 3.627 5.693 30.419", "Si -0.175 1.915 30.398", "Si -0.191 5.687 30.409", "Si 5.574 1.892 29.060", "Si 5.571 5.701 29.062", "Si 1.708 1.908 28.986", "Si 1.726 5.711 29.031", "Si 5.589 3.800 27.672", "Si 5.593 -0.051 27.710", "Si 1.733 -0.050 27.676", "Si 1.739 3.820 27.632", "Si 3.679 3.812 26.295", "Si 3.678 -0.042 26.329", "Si -0.188 -0.047 26.319", "Si -0.190 3.815 26.294", "Si 3.694 1.878 24.950", "Si 3.696 5.744 24.946", "Si -0.165 1.880 24.950", "Si -0.170 5.741 24.938", "Si 5.620 1.886 23.581", "Si 5.618 5.746 23.572", "Si 1.771 1.885 23.590", "Si 1.771 5.744 23.588", "Si 5.638 3.816 22.220", "Si 5.639 7.670 22.211", "Si 1.790 7.667 22.220", "Si 1.791 3.816 22.228", "Si 3.719 3.820 20.859", "Si 3.719 7.673 20.853", "Si -0.127 7.672 20.853", "Si -0.127 3.821 20.861", "Si 3.739 1.900 19.492", "Si 3.739 5.747 19.494", "Si -0.108 1.900 19.493", "Si -0.108 5.746 19.494", "Si 5.672 1.904 18.131", "Si 5.672 5.752 18.132", "Si 1.822 1.904 18.128", "Si 1.822 5.752 18.130", "Si 5.691 3.830 16.767", "Si 5.692 7.679 16.769", "Si 1.841 7.679 16.767", "Si 1.841 3.830 16.765", "Si 3.773 3.834 15.403", "Si 3.773 7.684 15.405", "Si -0.077 7.684 15.404", "Si -0.077 3.835 15.403", "Si 3.793 1.911 14.041", "Si 3.793 5.761 14.041", "Si -0.058 1.911 14.041", "Si -0.058 5.761 14.041", "Si 5.724 1.916 12.678", "Si 5.724 5.766 12.678", "Si 1.874 1.916 12.678", "Si 1.874 5.766 12.678", "Si 5.742 3.842 11.316", "Si 5.742 7.692 11.315", "Si 1.893 7.692 11.316", "Si 1.893 3.842 11.316", "Si 3.824 3.848 9.954", "Si 3.824 7.698 9.954", "Si -0.026 7.698 9.954", "Si -0.026 3.848 9.954", "Si 3.850 1.925 8.594", "Si 3.850 5.775 8.594", "Si 0.000 1.925 8.594", "Si 0.000 5.775 8.594", "Si 5.775 1.925 7.233", "Si 5.775 5.775 7.233", "Si 1.925 1.925 7.233", "Si 1.925 5.775 7.233", "H 5.775 0.771 6.298", "H 5.775 3.079 6.298", "H 5.775 6.929 6.298", "H 5.775 4.621 6.298", "H 1.925 3.079 6.298", "H 1.925 0.771 6.298", "H 1.925 4.621 6.298", "H 1.925 6.929 6.298", "Si 1.212 3.940 45.187", "Si 5.437 2.076 50.558", "Si 6.949 4.697 50.034", "Si 6.461 5.939 40.724", "Si 1.537 1.516 43.164", "Si 0.924 3.098 48.003", "Si 1.254 5.179 39.075", "Si 4.648 4.931 42.909", "Si 0.479 2.200 38.714", "Si 6.714 1.369 41.305", "Si 6.051 1.665 47.497", "Si 2.730 6.631 44.378", "Si 4.145 6.074 49.707", "Si 3.296 1.409 38.746", "Si 4.046 6.159 38.874", "Si 2.687 3.305 50.398", "Si 4.583 6.783 46.820", "Si 5.761 4.106 45.637", "Si 3.866 2.537 41.400", "H 1.689 3.427 51.462", "H 5.934 0.977 51.385", "H 3.866 7.063 50.750", "H 0.195 5.395 50.906", "O 5.722 5.689 49.702", "O 1.734 0.086 43.878", "O 2.740 5.525 39.582", "O 0.077 1.561 42.493", "O 5.356 5.418 46.470", "O 1.708 3.653 46.706", "O 5.422 2.824 46.560", "O 1.172 3.649 38.586", "O 6.391 3.371 50.792", "O 7.660 1.862 47.582", "O 3.866 6.305 43.261", "O 2.673 1.650 42.023", "O 7.314 4.119 45.230", "O 4.918 4.083 44.261", "O 5.308 1.952 41.825", "O 6.030 5.257 42.129", "O 3.751 2.551 39.787", "O 7.192 -0.295 36.044", "O 4.073 0.053 39.125", "O 1.641 2.711 44.240", "O 7.191 2.170 39.982", "O 3.685 1.856 37.244", "O 3.976 5.858 37.285", "O 3.818 6.669 48.240", "O 3.708 4.037 41.955", "O 7.911 5.399 40.281", "O 7.689 4.267 48.649", "O 0.954 6.131 37.790", "O 3.237 4.766 49.974", "O 5.381 5.573 39.568", "O 2.010 2.610 49.087", "O 5.708 0.239 46.850", "O 3.462 7.135 45.721", "O 7.352 1.863 37.376", "O 3.904 2.405 50.969", "O 6.556 7.522 40.926", "O 1.883 5.292 44.652", "O 5.423 1.689 48.990", "O 1.698 1.141 38.874", "Cl -1.096 4.505 36.582"]}, "notes_on_the_results": {"warnings": ["In r²SCAN the segregation energy from Si changes by +0.35 eV at the lower density, so the main value isn't a lone dopant's."]}, "run_times": ["r²SCAN relaxation in our DFT code, 65 runs (158 to 317 atoms): 87 to 1,514 s each on 16 vCPUs (AMD EPYC).", "search of the dopant's sites with the learned potential PET-MAD (158 atoms): 795 s on 16 vCPUs (AMD EPYC).", "r²SCAN single point in our DFT code, 18 runs (2 to 317 atoms): 4 to 344 s each on 16 vCPUs (AMD EPYC).", "r²SCAN single point in our DFT code, 9 runs (158 to 317 atoms): 263 to 485 s each on 32 vCPUs (AMD EPYC).", "HSE06 single point in our DFT code, 7 runs (2 to 159 atoms): 7 to 298 s each on 16 vCPUs (AMD EPYC).", "HSE06 single point in our DFT code, 3 runs (158 to 159 atoms): 294 to 352 s each on 32 vCPUs (AMD EPYC).", "r²SCAN relaxation in our DFT code (317 atoms): 533 s on 32 vCPUs (AMD EPYC).", "r²SCAN band edges of a bulk crystal in our DFT code, 2 runs (2 atoms): 4 to 5 s each on 16 vCPUs (AMD EPYC).", "HSE06 band edges of a bulk crystal in our DFT code (2 atoms): 6 s on 16 vCPUs (AMD EPYC)."]}